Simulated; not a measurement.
{"material": "amorphous Nb₀.₇Al₀.₃O₂.₂ on GaN", "family": "amorphous insulators on GaN and silicon carbide", "design": {"channel": "GaN", "host": "Nb", "guest": "Al", "share": 0.3, "nitrogen": 0}, "what": "one periodic stack of amorphous Nb₀.₇Al₀.₃O₂.₂ and GaN(0001), with two interfaces", "formula": "Al10Ga120Nb24H18N120O84", "method": "Quenched from the melt with the learned potential PET-MAD, and partly relaxed in r²SCAN with the channel's inner planes held. The barriers use this stack's line-up, HSE06 edges for the channel, and dielectric-dependent PBE0 edges for the vibrating glass. The channel is two mirrored halves, whose backs are capped with hydrogen and face each other across a gap.", "check_against_measurements": {"summary": "Barriers for holes were compared with 18 photoemission values from three groups, mostly of simple oxides on GaN. A change of insulator within one group's values was 0.63 eV off, against 1.03 eV for predicting no change, but among the metal oxides alone it was hardly better than predicting no change. Barriers for electrons failed the same check (1.6 eV off, no better than no change), and oxynitrides, the interface's own dipole and the other properties are unchecked.", "properties": {"barrier for holes": {"bar": "missed, with an error in a change of 0.63 eV, where 0.5 was allowed and predicting no change gives 1.03", "least_change_taken_as_resolved": "0.65 eV"}}, "failed": {"barrier for electrons": "an error in a change of 1.63 eV, against a bar of 0.50 and 1.60 for predicting no change"}}, "known_limit": "Against 12 measured cases on GaN and SiC, ten of this method's conduction edges were within about 0.8 eV, as often high as low. MgO's was about 3 eV too low, and that of an oxide of Al and Ti 1.5 eV too high. So a change in the barrier for electrons between insulators was no better than predicting none.", "caveats": ["By our own rule, a cell is partly crystallised if its cations' strongest Bragg peak is over half a perfect crystal's. Glassy ones have 0.15 to 0.4 of it, and some lie between.", "The hybrid's gaps of these glasses can miss those of real films by about 2 eV either way. Silica's is 9.9 eV against a measured 8.9 (Afanas'ev and Stesmans, 2000), and MgO's barriers on GaN are 2.3 eV for holes and 0.1 for electrons, against a measured 1.2 and 2.8 (Supardan and colleagues, 2019)."], "quench_ps": 14.1, "partly_crystallised": false, "strongest_bragg_peak_of_the_cations": 0.277, "barriers_ev": {"electrons": 0.994, "holes": 1.649}, "r2scan_gap_at_one_k_point_ev": 2.303, "largest_force_left_ev_angstrom": 0.195, "structure_from_learned_potential": {"lattice_angstrom": [[9.567, 5.524, 0.0], [-9.567, 5.524, 0.0], [0.0, 0.0, 48.856]], "sites_fractional": [["Ga", 0.9967, 0.4987, 0.5749], ["Ga", 0.167, 0.8401, 0.5737], ["Ga", 0.9952, 0.0006, 0.5711], ["Ga", 0.1591, 0.3288, 0.5752], ["Ga", 0.3303, 0.6703, 0.5756], ["Ga", 0.3328, 0.1715, 0.5722], ["Ga", 0.4992, 0.5069, 0.5759], ["Ga", 0.6646, 0.8385, 0.5761], ["Ga", 0.4977, 0.0017, 0.5733], ["Ga", 0.663, 0.3369, 0.572], ["Ga", 0.8396, 0.6751, 0.5747], ["Ga", 0.8326, 0.166, 0.5768], ["N", 0.1625, 0.6674, 0.5622], ["N", 0.334, 0.0051, 0.5603], ["N", 0.1644, 0.1671, 0.5601], ["N", 0.3269, 0.4998, 0.5629], ["N", 0.4959, 0.8327, 0.5609], ["N", 0.4987, 0.3413, 0.5606], ["N", 0.6704, 0.6728, 0.5628], ["N", 0.8273, 0.0016, 0.5603], ["N", 0.6676, 0.1704, 0.562], ["N", 0.8336, 0.5049, 0.5611], ["N", 0.0008, 0.8361, 0.5601], ["N", 0.9949, 0.3332, 0.5617], ["Ga", 0.1664, 0.6663, 0.5217], ["Ga", 0.3336, 0.0006, 0.5207], ["Ga", 0.1664, 0.1671, 0.5206], ["Ga", 0.3322, 0.4999, 0.5222], ["Ga", 0.4996, 0.8327, 0.5213], ["Ga", 0.4999, 0.3351, 0.5208], ["Ga", 0.6675, 0.668, 0.5221], ["Ga", 0.8312, 0.0001, 0.521], ["Ga", 0.6677, 0.1668, 0.5215], ["Ga", 0.8342, 0.5014, 0.5212], ["Ga", 1.0, 0.8331, 0.5206], ["Ga", 0.9988, 0.3327, 0.5217], ["N", 0.0, 0.5, 0.508], ["N", 0.1667, 0.8333, 0.508], ["N", 0.0, 0.0, 0.508], ["N", 0.1667, 0.3333, 0.508], ["N", 0.3333, 0.6667, 0.508], ["N", 0.3333, 0.1667, 0.508], ["N", 0.5, 0.5, 0.508], ["N", 0.6667, 0.8333, 0.508], ["N", 0.5, 0.0, 0.508], ["N", 0.6667, 0.3333, 0.508], ["N", 0.8333, 0.6667, 0.508], ["N", 0.8333, 0.1667, 0.508], ["Ga", 0.0, 0.5, 0.468], ["Ga", 0.1667, 0.8333, 0.468], ["Ga", 0.0, 0.0, 0.468], ["Ga", 0.1667, 0.3333, 0.468], ["Ga", 0.3333, 0.6667, 0.468], ["Ga", 0.3333, 0.1667, 0.468], ["Ga", 0.5, 0.5, 0.468], ["Ga", 0.6667, 0.8333, 0.468], ["Ga", 0.5, 0.0, 0.468], ["Ga", 0.6667, 0.3333, 0.468], ["Ga", 0.8333, 0.6667, 0.468], ["Ga", 0.8333, 0.1667, 0.468], ["N", 0.1667, 0.6667, 0.4549], ["N", 0.3333, 1.0, 0.4549], ["N", 0.1667, 0.1667, 0.4549], ["N", 0.3333, 0.5, 0.4549], ["N", 0.5, 0.8333, 0.4549], ["N", 0.5, 0.3333, 0.4549], ["N", 0.6667, 0.6667, 0.4549], ["N", 0.8333, 1.0, 0.4549], ["N", 0.6667, 0.1667, 0.4549], ["N", 0.8333, 0.5, 0.4549], ["N", 0.0, 0.8333, 0.4549], ["N", 1.0, 0.3333, 0.4549], ["Ga", 0.1667, 0.6667, 0.4148], ["Ga", 0.3333, 1.0, 0.4148], ["Ga", 0.1667, 0.1667, 0.4148], ["Ga", 0.3333, 0.5, 0.4148], ["Ga", 0.5, 0.8333, 0.4148], ["Ga", 0.5, 0.3333, 0.4148], ["Ga", 0.6667, 0.6667, 0.4148], ["Ga", 0.8333, 1.0, 0.4148], ["Ga", 0.6667, 0.1667, 0.4148], ["Ga", 0.8333, 0.5, 0.4148], ["Ga", 0.0, 0.8333, 0.4148], ["Ga", 1.0, 0.3333, 0.4148], ["N", 0.0, 0.5, 0.4017], ["N", 0.1667, 0.8333, 0.4017], ["N", 0.0, 0.0, 0.4017], ["N", 0.1667, 0.3333, 0.4017], ["N", 0.3333, 0.6667, 0.4017], ["N", 0.3333, 0.1667, 0.4017], ["N", 0.5, 0.5, 0.4017], ["N", 0.6667, 0.8333, 0.4017], ["N", 0.5, 0.0, 0.4017], ["N", 0.6667, 0.3333, 0.4017], ["N", 0.8333, 0.6667, 0.4017], ["N", 0.8333, 0.1667, 0.4017], ["Ga", 0.0, 0.5, 0.3617], ["Ga", 0.1667, 0.8333, 0.3617], ["Ga", 0.0, 0.0, 0.3617], ["Ga", 0.1667, 0.3333, 0.3617], ["Ga", 0.3333, 0.6667, 0.3617], ["Ga", 0.3333, 0.1667, 0.3617], ["Ga", 0.5, 0.5, 0.3617], ["Ga", 0.6667, 0.8333, 0.3617], ["Ga", 0.5, 0.0, 0.3617], ["Ga", 0.6667, 0.3333, 0.3617], ["Ga", 0.8333, 0.6667, 0.3617], ["Ga", 0.8333, 0.1667, 0.3617], ["N", 0.1667, 0.6667, 0.3486], ["N", 0.3333, 1.0, 0.3486], ["N", 0.1667, 0.1667, 0.3486], ["N", 0.3333, 0.5, 0.3486], ["N", 0.5, 0.8333, 0.3486], ["N", 0.5, 0.3333, 0.3486], ["N", 0.6667, 0.6667, 0.3486], ["N", 0.8333, 1.0, 0.3486], ["N", 0.6667, 0.1667, 0.3486], ["N", 0.8333, 0.5, 0.3486], ["N", 0.0, 0.8333, 0.3486], ["N", 1.0, 0.3333, 0.3486], ["H", 0.3333, 1.0, 0.3277], ["H", 0.1667, 0.1667, 0.3277], ["H", 0.3333, 0.5, 0.3277], ["H", 0.5, 0.8333, 0.3277], ["H", 0.6667, 0.6667, 0.3277], ["H", 0.6667, 0.1667, 0.3277], ["H", 0.8333, 0.5, 0.3277], ["H", 0.0, 0.8333, 0.3277], ["H", 1.0, 0.3333, 0.3277], ["Ga", 0.0015, 0.5005, 0.0027], ["Ga", 0.1641, 0.83, 0.0012], ["Ga", 0.0017, 0.0002, 0.0008], ["Ga", 0.1701, 0.3376, 0.9985], ["Ga", 0.3355, 0.6656, 0.9983], ["Ga", 0.3341, 0.1673, 0.001], ["Ga", 0.5001, 0.5003, 0.0007], ["Ga", 0.6704, 0.8376, 0.9991], ["Ga", 0.5073, 0.0014, 0.9992], ["Ga", 0.6641, 0.3344, 0.9989], ["Ga", 0.8349, 0.6676, 0.0019], ["Ga", 0.8379, 0.1706, 0.0005], ["N", 0.1712, 0.6678, 0.0132], ["N", 0.3367, 0.9983, 0.0121], ["N", 0.1674, 0.1694, 0.0127], ["N", 0.3344, 0.5013, 0.0133], ["N", 0.5015, 0.8326, 0.0123], ["N", 0.4988, 0.3332, 0.0134], ["N", 0.6673, 0.6682, 0.013], ["N", 0.8365, 0.0037, 0.0135], ["N", 0.6695, 0.1712, 0.0127], ["N", 0.8313, 0.4986, 0.0134], ["N", 0.0014, 0.834, 0.0149], ["N", 0.0033, 0.3349, 0.014], ["Ga", 0.1683, 0.6671, 0.0532], ["Ga", 0.3343, 0.9997, 0.0527], ["Ga", 0.1665, 0.1676, 0.0528], ["Ga", 0.333, 0.5001, 0.0528], ["Ga", 0.5001, 0.8328, 0.0525], ["Ga", 0.5001, 0.3336, 0.0532], ["Ga", 0.6665, 0.6672, 0.053], ["Ga", 0.8337, 0.0004, 0.0531], ["Ga", 0.6672, 0.1676, 0.0528], ["Ga", 0.8324, 0.4993, 0.0533], ["Ga", 0.0003, 0.8337, 0.0539], ["Ga", 0.0008, 0.3329, 0.0534], ["N", 0.0, 0.5, 0.0663], ["N", 0.1667, 0.8333, 0.0663], ["N", 0.0, 0.0, 0.0663], ["N", 0.1667, 0.3333, 0.0663], ["N", 0.3333, 0.6667, 0.0663], ["N", 0.3333, 0.1667, 0.0663], ["N", 0.5, 0.5, 0.0663], ["N", 0.6667, 0.8333, 0.0663], ["N", 0.5, 0.0, 0.0663], ["N", 0.6667, 0.3333, 0.0663], ["N", 0.8333, 0.6667, 0.0663], ["N", 0.8333, 0.1667, 0.0663], ["Ga", 0.0, 0.5, 0.1063], ["Ga", 0.1667, 0.8333, 0.1063], ["Ga", 0.0, 0.0, 0.1063], ["Ga", 0.1667, 0.3333, 0.1063], ["Ga", 0.3333, 0.6667, 0.1063], ["Ga", 0.3333, 0.1667, 0.1063], ["Ga", 0.5, 0.5, 0.1063], ["Ga", 0.6667, 0.8333, 0.1063], ["Ga", 0.5, 0.0, 0.1063], ["Ga", 0.6667, 0.3333, 0.1063], ["Ga", 0.8333, 0.6667, 0.1063], ["Ga", 0.8333, 0.1667, 0.1063], ["N", 0.1667, 0.6667, 0.1194], ["N", 0.3333, 1.0, 0.1194], ["N", 0.1667, 0.1667, 0.1194], ["N", 0.3333, 0.5, 0.1194], ["N", 0.5, 0.8333, 0.1194], ["N", 0.5, 0.3333, 0.1194], ["N", 0.6667, 0.6667, 0.1194], ["N", 0.8333, 1.0, 0.1194], ["N", 0.6667, 0.1667, 0.1194], ["N", 0.8333, 0.5, 0.1194], ["N", 0.0, 0.8333, 0.1194], ["N", 1.0, 0.3333, 0.1194], ["Ga", 0.1667, 0.6667, 0.1595], ["Ga", 0.3333, 1.0, 0.1595], ["Ga", 0.1667, 0.1667, 0.1595], ["Ga", 0.3333, 0.5, 0.1595], ["Ga", 0.5, 0.8333, 0.1595], ["Ga", 0.5, 0.3333, 0.1595], ["Ga", 0.6667, 0.6667, 0.1595], ["Ga", 0.8333, 1.0, 0.1595], ["Ga", 0.6667, 0.1667, 0.1595], ["Ga", 0.8333, 0.5, 0.1595], ["Ga", 0.0, 0.8333, 0.1595], ["Ga", 1.0, 0.3333, 0.1595], ["N", 0.0, 0.5, 0.1726], ["N", 0.1667, 0.8333, 0.1726], ["N", 0.0, 0.0, 0.1726], ["N", 0.1667, 0.3333, 0.1726], ["N", 0.3333, 0.6667, 0.1726], ["N", 0.3333, 0.1667, 0.1726], ["N", 0.5, 0.5, 0.1726], ["N", 0.6667, 0.8333, 0.1726], ["N", 0.5, 0.0, 0.1726], ["N", 0.6667, 0.3333, 0.1726], ["N", 0.8333, 0.6667, 0.1726], ["N", 0.8333, 0.1667, 0.1726], ["Ga", 0.0, 0.5, 0.2126], ["Ga", 0.1667, 0.8333, 0.2126], ["Ga", 0.0, 0.0, 0.2126], ["Ga", 0.1667, 0.3333, 0.2126], ["Ga", 0.3333, 0.6667, 0.2126], ["Ga", 0.3333, 0.1667, 0.2126], ["Ga", 0.5, 0.5, 0.2126], ["Ga", 0.6667, 0.8333, 0.2126], ["Ga", 0.5, 0.0, 0.2126], ["Ga", 0.6667, 0.3333, 0.2126], ["Ga", 0.8333, 0.6667, 0.2126], ["Ga", 0.8333, 0.1667, 0.2126], ["N", 0.1667, 0.6667, 0.2257], ["N", 0.3333, 1.0, 0.2257], ["N", 0.1667, 0.1667, 0.2257], ["N", 0.3333, 0.5, 0.2257], ["N", 0.5, 0.8333, 0.2257], ["N", 0.5, 0.3333, 0.2257], ["N", 0.6667, 0.6667, 0.2257], ["N", 0.8333, 1.0, 0.2257], ["N", 0.6667, 0.1667, 0.2257], ["N", 0.8333, 0.5, 0.2257], ["N", 0.0, 0.8333, 0.2257], ["N", 1.0, 0.3333, 0.2257], ["H", 0.3333, 1.0, 0.2466], ["H", 0.1667, 0.1667, 0.2466], ["H", 0.3333, 0.5, 0.2466], ["H", 0.5, 0.8333, 0.2466], ["H", 0.6667, 0.6667, 0.2466], ["H", 0.6667, 0.1667, 0.2466], ["H", 0.8333, 0.5, 0.2466], ["H", 0.0, 0.8333, 0.2466], ["H", 1.0, 0.3333, 0.2466], ["O", 0.9152, 0.773, 0.6649], ["Nb", 0.9888, 0.1078, 0.6326], ["O", 0.4833, 0.6638, 0.7354], ["O", 0.3044, 0.9518, 0.9214], ["O", 0.8179, 0.124, 0.6146], ["O", 0.7493, 0.4205, 0.6633], ["O", 0.9315, 0.3672, 0.8652], ["O", 0.3442, 0.2095, 0.6092], ["O", 0.453, 0.4298, 0.7659], ["O", 0.6667, 0.3749, 0.6097], ["O", 0.1806, 0.8637, 0.6108], ["O", 0.0046, 0.9665, 0.9634], ["O", 0.3248, 0.4497, 0.906], ["Nb", 0.4107, 0.5644, 0.9374], ["O", 0.7325, 0.6125, 0.8604], ["Nb", 0.1855, 0.9884, 0.943], ["O", 0.0656, 0.6636, 0.9153], ["O", 0.1126, 0.009, 0.6445], ["Nb", 0.9508, 0.0009, 0.8913], ["O", 0.4905, 0.8568, 0.653], ["O", 0.0165, 0.6307, 0.8635], ["O", 0.1109, 0.0417, 0.9147], ["O", 0.6113, 0.5131, 0.9119], ["O", 0.6254, 0.3393, 0.962], ["Nb", 0.2545, 0.5455, 0.8022], ["Nb", 0.9827, 0.4804, 0.8319], ["Nb", 0.5885, 0.4098, 0.782], ["O", 0.6738, 0.896, 0.7695], ["O", 0.8874, 0.6806, 0.6136], ["O", 0.5604, 0.9738, 0.9045], ["O", 0.7492, 0.589, 0.782], ["Nb", 0.6292, 0.3589, 0.9243], ["Al", 0.6433, 0.0038, 0.6299], ["O", 0.4437, 0.3142, 0.668], ["Al", 0.3235, 0.3852, 0.6793], ["O", 0.6091, 0.2912, 0.7579], ["O", 0.0654, 0.9217, 0.8667], ["Nb", 0.128, 0.8284, 0.847], ["O", 0.3254, 0.6972, 0.614], ["Nb", 0.297, 0.1629, 0.6448], ["O", 0.707, 0.784, 0.8162], ["Nb", 0.605, 0.3534, 0.8501], ["O", 0.9995, 0.5036, 0.9647], ["Al", 0.8416, 0.8284, 0.9505], ["O", 0.7868, 0.8733, 0.8718], ["O", 0.6464, 0.7173, 0.6613], ["O", 0.5668, 0.0163, 0.9632], ["Nb", 0.5024, 0.1044, 0.7393], ["O", 0.3061, 0.1378, 0.9635], ["Nb", 0.8218, 0.4969, 0.6285], ["O", 0.5853, 0.4777, 0.8211], ["Nb", 0.4653, 0.0484, 0.8149], ["O", 0.5108, 0.6489, 0.8669], ["O", 0.6018, 0.2164, 0.7057], ["Nb", 0.433, 0.0196, 0.8916], ["O", 0.4775, 0.2022, 0.9083], ["O", 0.3376, 0.0658, 0.7309], ["O", 0.5036, 0.5544, 0.6121], ["O", 0.164, 0.3662, 0.9617], ["Al", 0.0454, 0.8231, 0.6403], ["O", 0.5774, 0.9706, 0.8216], ["O", 0.2979, 0.8757, 0.8695], ["O", 0.5435, 0.9607, 0.726], ["Nb", 0.9388, 0.5085, 0.8954], ["Nb", 0.7005, 0.0661, 0.9358], ["O", 0.4954, 0.0008, 0.6108], ["Al", 0.0122, 0.3597, 0.95], ["O", 0.5182, 0.1461, 0.8568], ["O", 0.8647, 0.1992, 0.9627], ["O", 0.9583, 0.4696, 0.6134], ["O", 0.9659, 0.7577, 0.8218], ["Nb", 0.5869, 0.2345, 0.6696], ["O", 0.4655, 0.0287, 0.7776], ["O", 0.8499, 0.0447, 0.9169], ["Nb", 0.7693, 0.6612, 0.8198], ["O", 0.9491, 0.9683, 0.6077], ["Nb", 0.6824, 0.6947, 0.8906], ["O", 0.3119, 0.3916, 0.7135], ["O", 0.0419, 0.3857, 0.8107], ["O", 0.6328, 0.8492, 0.6129], ["O", 0.4833, 0.4963, 0.963], ["O", 0.8614, 0.0094, 0.6608], ["Al", 0.5984, 0.8456, 0.8024], ["O", 0.8524, 0.681, 0.9639], ["O", 0.3656, 0.5403, 0.6618], ["O", 0.3954, 0.0667, 0.6557], ["Al", 0.3629, 0.4855, 0.7427], ["O", 0.8472, 0.797, 0.9152], ["Al", 0.8101, 0.8392, 0.6755], ["O", 0.2708, 0.956, 0.8216], ["O", 0.0991, 0.2662, 0.6101], ["O", 0.0141, 0.3886, 0.9137], ["O", 0.154, 0.6439, 0.8193], ["O", 0.4466, 0.3525, 0.8643], ["Nb", 0.6207, 0.8455, 0.7334], ["O", 0.8327, 0.5013, 0.927], ["O", 0.7247, 0.3942, 0.8818], ["O", 0.129, 0.8085, 0.9631], ["Nb", 0.3306, 0.8481, 0.6353], ["O", 0.8024, 0.4522, 0.8259], ["O", 0.1876, 0.2457, 0.6595], ["Nb", 0.4997, 0.6739, 0.6391], ["O", 0.7585, 0.8599, 0.7096], ["O", 0.3482, 0.6582, 0.9602], ["Al", 0.9806, 0.6397, 0.9481], ["O", 0.1943, 0.4768, 0.8661], ["O", 0.3229, 0.4557, 0.8249], ["Al", 0.0557, 0.3358, 0.8821], ["O", 0.7211, 0.2281, 0.9232], ["O", 0.4235, 0.7112, 0.8002], ["O", 0.5438, 0.2499, 0.8113], ["O", 0.7136, 0.863, 0.9626], ["O", 0.0384, 0.176, 0.875], ["O", 0.5578, 0.7117, 0.9181], ["Nb", 0.3639, 0.4743, 0.8645], ["O", 0.6619, 0.1373, 0.6545], ["O", 0.1731, 0.7794, 0.6564], ["O", 0.2424, 0.4905, 0.7666]]}, "structure_after_r2scan": {"lattice_angstrom": [[9.567, 5.524, 0.0], [-9.567, 5.524, 0.0], [0.0, 0.0, 48.856]], "sites_fractional": [["Ga", 0.9932, 0.4983, 0.5764], ["Ga", 0.1692, 0.8394, 0.5738], ["Ga", 0.9995, 0.0017, 0.5709], ["Ga", 0.1592, 0.3298, 0.5754], ["Ga", 0.3311, 0.6676, 0.5749], ["Ga", 0.3313, 0.1681, 0.5728], ["Ga", 0.4988, 0.503, 0.5743], ["Ga", 0.6637, 0.8325, 0.5757], ["Ga", 0.4992, 0.9998, 0.574], ["Ga", 0.6656, 0.3422, 0.5735], ["Ga", 0.8427, 0.6743, 0.5736], ["Ga", 0.833, 0.1641, 0.577], ["N", 0.1617, 0.6654, 0.5627], ["N", 0.3363, 0.004, 0.5605], ["N", 0.1665, 0.1697, 0.5602], ["N", 0.3268, 0.4984, 0.5621], ["N", 0.4974, 0.8317, 0.5607], ["N", 0.4972, 0.3363, 0.5609], ["N", 0.6708, 0.6693, 0.5621], ["N", 0.8292, 0.9994, 0.561], ["N", 0.6683, 0.172, 0.5633], ["N", 0.8345, 0.5037, 0.5605], ["N", 0.0051, 0.8385, 0.5596], ["N", 0.9937, 0.3336, 0.5623], ["Ga", 0.1656, 0.6658, 0.522], ["Ga", 0.334, 0.0005, 0.5209], ["Ga", 0.167, 0.1678, 0.5207], ["Ga", 0.3317, 0.4995, 0.5218], ["Ga", 0.4997, 0.8327, 0.5213], ["Ga", 0.4997, 0.334, 0.521], ["Ga", 0.6676, 0.6677, 0.5218], ["Ga", 0.8316, 0.9998, 0.5213], ["Ga", 0.6676, 0.1675, 0.5221], ["Ga", 0.8343, 0.5007, 0.521], ["Ga", 0.0008, 0.8336, 0.5204], ["Ga", 0.9987, 0.3333, 0.5221], ["N", 0.0, 0.5, 0.508], ["N", 0.1667, 0.8333, 0.508], ["N", 0.0, 0.0, 0.508], ["N", 0.1667, 0.3333, 0.508], ["N", 0.3333, 0.6667, 0.508], ["N", 0.3333, 0.1667, 0.508], ["N", 0.5, 0.5, 0.508], ["N", 0.6667, 0.8333, 0.508], ["N", 0.5, 0.0, 0.508], ["N", 0.6667, 0.3333, 0.508], ["N", 0.8333, 0.6667, 0.508], ["N", 0.8333, 0.1667, 0.508], ["Ga", 0.0, 0.5, 0.468], ["Ga", 0.1667, 0.8333, 0.468], ["Ga", 0.0, 0.0, 0.468], ["Ga", 0.1667, 0.3333, 0.468], ["Ga", 0.3333, 0.6667, 0.468], ["Ga", 0.3333, 0.1667, 0.468], ["Ga", 0.5, 0.5, 0.468], ["Ga", 0.6667, 0.8333, 0.468], ["Ga", 0.5, 0.0, 0.468], ["Ga", 0.6667, 0.3333, 0.468], ["Ga", 0.8333, 0.6667, 0.468], ["Ga", 0.8333, 0.1667, 0.468], ["N", 0.1667, 0.6667, 0.4549], ["N", 0.3333, 1.0, 0.4549], ["N", 0.1667, 0.1667, 0.4549], ["N", 0.3333, 0.5, 0.4549], ["N", 0.5, 0.8333, 0.4549], ["N", 0.5, 0.3333, 0.4549], ["N", 0.6667, 0.6667, 0.4549], ["N", 0.8333, 1.0, 0.4549], ["N", 0.6667, 0.1667, 0.4549], ["N", 0.8333, 0.5, 0.4549], ["N", 0.0, 0.8333, 0.4549], ["N", 1.0, 0.3333, 0.4549], ["Ga", 0.1667, 0.6667, 0.4148], ["Ga", 0.3333, 1.0, 0.4148], ["Ga", 0.1667, 0.1667, 0.4148], ["Ga", 0.3333, 0.5, 0.4148], ["Ga", 0.5, 0.8333, 0.4148], ["Ga", 0.5, 0.3333, 0.4148], ["Ga", 0.6667, 0.6667, 0.4148], ["Ga", 0.8333, 1.0, 0.4148], ["Ga", 0.6667, 0.1667, 0.4148], ["Ga", 0.8333, 0.5, 0.4148], ["Ga", 0.0, 0.8333, 0.4148], ["Ga", 1.0, 0.3333, 0.4148], ["N", 0.0, 0.5, 0.4017], ["N", 0.1667, 0.8333, 0.4017], ["N", 0.0, 0.0, 0.4017], ["N", 0.1667, 0.3333, 0.4017], ["N", 0.3333, 0.6667, 0.4017], ["N", 0.3333, 0.1667, 0.4017], ["N", 0.5, 0.5, 0.4017], ["N", 0.6667, 0.8333, 0.4017], ["N", 0.5, 0.0, 0.4017], ["N", 0.6667, 0.3333, 0.4017], ["N", 0.8333, 0.6667, 0.4017], ["N", 0.8333, 0.1667, 0.4017], ["Ga", 0.0, 0.5, 0.3617], ["Ga", 0.1667, 0.8333, 0.3617], ["Ga", 0.0, 0.0, 0.3617], ["Ga", 0.1667, 0.3333, 0.3617], ["Ga", 0.3333, 0.6667, 0.3617], ["Ga", 0.3333, 0.1667, 0.3617], ["Ga", 0.5, 0.5, 0.3617], ["Ga", 0.6667, 0.8333, 0.3617], ["Ga", 0.5, 0.0, 0.3617], ["Ga", 0.6667, 0.3333, 0.3617], ["Ga", 0.8333, 0.6667, 0.3617], ["Ga", 0.8333, 0.1667, 0.3617], ["N", 0.1667, 0.6667, 0.3486], ["N", 0.3333, 1.0, 0.3486], ["N", 0.1667, 0.1667, 0.3486], ["N", 0.3333, 0.5, 0.3486], ["N", 0.5, 0.8333, 0.3486], ["N", 0.5, 0.3333, 0.3486], ["N", 0.6667, 0.6667, 0.3486], ["N", 0.8333, 1.0, 0.3486], ["N", 0.6667, 0.1667, 0.3486], ["N", 0.8333, 0.5, 0.3486], ["N", 0.0, 0.8333, 0.3486], ["N", 1.0, 0.3333, 0.3486], ["H", 0.3333, 1.0, 0.3277], ["H", 0.1667, 0.1667, 0.3277], ["H", 0.3333, 0.5, 0.3277], ["H", 0.5, 0.8333, 0.3277], ["H", 0.6667, 0.6667, 0.3277], ["H", 0.6667, 0.1667, 0.3277], ["H", 0.8333, 0.5, 0.3277], ["H", 0.0, 0.8333, 0.3277], ["H", 1.0, 0.3333, 0.3277], ["Ga", 0.0011, 0.4987, 0.0032], ["Ga", 0.1634, 0.8267, 0.0014], ["Ga", 0.0011, 0.9969, 0.0], ["Ga", 0.1712, 0.3354, 0.9987], ["Ga", 0.3353, 0.6631, 0.9981], ["Ga", 0.3332, 0.1642, 0.0002], ["Ga", 0.4988, 0.497, 0.9997], ["Ga", 0.6694, 0.8348, 0.9985], ["Ga", 0.5081, 0.9995, 0.9992], ["Ga", 0.6633, 0.3311, 0.9987], ["Ga", 0.8345, 0.665, 0.0014], ["Ga", 0.8378, 0.1682, 0.0007], ["N", 0.1718, 0.6656, 0.0134], ["N", 0.3365, 0.9961, 0.0118], ["N", 0.1668, 0.1664, 0.0124], ["N", 0.335, 0.4996, 0.0132], ["N", 0.5011, 0.8297, 0.0122], ["N", 0.498, 0.3307, 0.0129], ["N", 0.666, 0.6651, 0.0123], ["N", 0.8358, 0.0004, 0.0131], ["N", 0.67, 0.1694, 0.0129], ["N", 0.8304, 0.4962, 0.0133], ["N", 0.0008, 0.8314, 0.0147], ["N", 0.0044, 0.3331, 0.0139], ["Ga", 0.1686, 0.667, 0.0534], ["Ga", 0.3343, 0.9996, 0.0526], ["Ga", 0.1663, 0.167, 0.0527], ["Ga", 0.3333, 0.5001, 0.0528], ["Ga", 0.5, 0.8324, 0.0524], ["Ga", 0.4999, 0.3333, 0.0529], ["Ga", 0.6661, 0.6667, 0.0527], ["Ga", 0.8336, 0.9999, 0.0529], ["Ga", 0.6673, 0.1675, 0.0528], ["Ga", 0.832, 0.4991, 0.0533], ["Ga", 1.0, 0.8334, 0.0538], ["Ga", 0.0009, 0.3326, 0.0535], ["N", 0.0, 0.5, 0.0663], ["N", 0.1667, 0.8333, 0.0663], ["N", 0.0, 0.0, 0.0663], ["N", 0.1667, 0.3333, 0.0663], ["N", 0.3333, 0.6667, 0.0663], ["N", 0.3333, 0.1667, 0.0663], ["N", 0.5, 0.5, 0.0663], ["N", 0.6667, 0.8333, 0.0663], ["N", 0.5, 0.0, 0.0663], ["N", 0.6667, 0.3333, 0.0663], ["N", 0.8333, 0.6667, 0.0663], ["N", 0.8333, 0.1667, 0.0663], ["Ga", 0.0, 0.5, 0.1063], ["Ga", 0.1667, 0.8333, 0.1063], ["Ga", 0.0, 0.0, 0.1063], ["Ga", 0.1667, 0.3333, 0.1063], ["Ga", 0.3333, 0.6667, 0.1063], ["Ga", 0.3333, 0.1667, 0.1063], ["Ga", 0.5, 0.5, 0.1063], ["Ga", 0.6667, 0.8333, 0.1063], ["Ga", 0.5, 0.0, 0.1063], ["Ga", 0.6667, 0.3333, 0.1063], ["Ga", 0.8333, 0.6667, 0.1063], ["Ga", 0.8333, 0.1667, 0.1063], ["N", 0.1667, 0.6667, 0.1194], ["N", 0.3333, 1.0, 0.1194], ["N", 0.1667, 0.1667, 0.1194], ["N", 0.3333, 0.5, 0.1194], ["N", 0.5, 0.8333, 0.1194], ["N", 0.5, 0.3333, 0.1194], ["N", 0.6667, 0.6667, 0.1194], ["N", 0.8333, 1.0, 0.1194], ["N", 0.6667, 0.1667, 0.1194], ["N", 0.8333, 0.5, 0.1194], ["N", 0.0, 0.8333, 0.1194], ["N", 1.0, 0.3333, 0.1194], ["Ga", 0.1667, 0.6667, 0.1595], ["Ga", 0.3333, 1.0, 0.1595], ["Ga", 0.1667, 0.1667, 0.1595], ["Ga", 0.3333, 0.5, 0.1595], ["Ga", 0.5, 0.8333, 0.1595], ["Ga", 0.5, 0.3333, 0.1595], ["Ga", 0.6667, 0.6667, 0.1595], ["Ga", 0.8333, 1.0, 0.1595], ["Ga", 0.6667, 0.1667, 0.1595], ["Ga", 0.8333, 0.5, 0.1595], ["Ga", 0.0, 0.8333, 0.1595], ["Ga", 1.0, 0.3333, 0.1595], ["N", 0.0, 0.5, 0.1726], ["N", 0.1667, 0.8333, 0.1726], ["N", 0.0, 0.0, 0.1726], ["N", 0.1667, 0.3333, 0.1726], ["N", 0.3333, 0.6667, 0.1726], ["N", 0.3333, 0.1667, 0.1726], ["N", 0.5, 0.5, 0.1726], ["N", 0.6667, 0.8333, 0.1726], ["N", 0.5, 0.0, 0.1726], ["N", 0.6667, 0.3333, 0.1726], ["N", 0.8333, 0.6667, 0.1726], ["N", 0.8333, 0.1667, 0.1726], ["Ga", 0.0, 0.5, 0.2126], ["Ga", 0.1667, 0.8333, 0.2126], ["Ga", 0.0, 0.0, 0.2126], ["Ga", 0.1667, 0.3333, 0.2126], ["Ga", 0.3333, 0.6667, 0.2126], ["Ga", 0.3333, 0.1667, 0.2126], ["Ga", 0.5, 0.5, 0.2126], ["Ga", 0.6667, 0.8333, 0.2126], ["Ga", 0.5, 0.0, 0.2126], ["Ga", 0.6667, 0.3333, 0.2126], ["Ga", 0.8333, 0.6667, 0.2126], ["Ga", 0.8333, 0.1667, 0.2126], ["N", 0.1667, 0.6667, 0.2257], ["N", 0.3333, 1.0, 0.2257], ["N", 0.1667, 0.1667, 0.2257], ["N", 0.3333, 0.5, 0.2257], ["N", 0.5, 0.8333, 0.2257], ["N", 0.5, 0.3333, 0.2257], ["N", 0.6667, 0.6667, 0.2257], ["N", 0.8333, 1.0, 0.2257], ["N", 0.6667, 0.1667, 0.2257], ["N", 0.8333, 0.5, 0.2257], ["N", 0.0, 0.8333, 0.2257], ["N", 1.0, 0.3333, 0.2257], ["H", 0.3333, 1.0, 0.2466], ["H", 0.1667, 0.1667, 0.2466], ["H", 0.3333, 0.5, 0.2466], ["H", 0.5, 0.8333, 0.2466], ["H", 0.6667, 0.6667, 0.2466], ["H", 0.6667, 0.1667, 0.2466], ["H", 0.8333, 0.5, 0.2466], ["H", 0.0, 0.8333, 0.2466], ["H", 1.0, 0.3333, 0.2466], ["O", 0.8894, 0.7009, 0.6587], ["Nb", 0.9901, 0.1126, 0.6329], ["O", 0.4883, 0.6273, 0.7332], ["O", 0.3169, 0.9417, 0.9248], ["O", 0.819, 0.1124, 0.6147], ["O", 0.7287, 0.3917, 0.6628], ["O", 0.9504, 0.3511, 0.8697], ["O", 0.326, 0.1732, 0.6105], ["O", 0.4598, 0.3974, 0.765], ["O", 0.672, 0.4139, 0.6091], ["O", 0.1946, 0.8646, 0.6111], ["O", 0.0021, 0.9582, 0.9629], ["O", 0.2843, 0.4104, 0.9023], ["Nb", 0.3815, 0.5344, 0.9371], ["O", 0.7524, 0.6107, 0.8608], ["Nb", 0.1859, 0.9743, 0.9431], ["O", 0.0578, 0.6595, 0.9147], ["O", 0.1058, 0.9623, 0.653], ["Nb", 0.9473, 0.9858, 0.8908], ["O", 0.4907, 0.8316, 0.6532], ["O", 0.0323, 0.6116, 0.8627], ["O", 0.1058, 0.0075, 0.9133], ["O", 0.6126, 0.4914, 0.9103], ["O", 0.6229, 0.3254, 0.9617], ["Nb", 0.2598, 0.5052, 0.8011], ["Nb", 0.0011, 0.4396, 0.8335], ["Nb", 0.5914, 0.371, 0.7817], ["O", 0.6809, 0.8541, 0.7674], ["O", 0.9066, 0.6942, 0.6098], ["O", 0.563, 0.9479, 0.9064], ["O", 0.7569, 0.5466, 0.7817], ["Nb", 0.6325, 0.342, 0.9237], ["Al", 0.6466, 0.9803, 0.6307], ["O", 0.4225, 0.2722, 0.6682], ["Al", 0.3129, 0.3527, 0.678], ["O", 0.6045, 0.2489, 0.7577], ["O", 0.0561, 0.9033, 0.8644], ["Nb", 0.1267, 0.8079, 0.848], ["O", 0.3283, 0.6827, 0.6134], ["Nb", 0.2795, 0.1169, 0.6459], ["O", 0.7194, 0.7492, 0.8142], ["Nb", 0.6124, 0.3116, 0.8499], ["O", 0.0012, 0.4994, 0.9655], ["Al", 0.8394, 0.8216, 0.9495], ["O", 0.7773, 0.8614, 0.8725], ["O", 0.6387, 0.6786, 0.6585], ["O", 0.5715, 0.0103, 0.9637], ["Nb", 0.5048, 0.0619, 0.738], ["O", 0.3, 0.1308, 0.9629], ["Nb", 0.8187, 0.5149, 0.6324], ["O", 0.6012, 0.4422, 0.8216], ["Nb", 0.4703, 0.0088, 0.8137], ["O", 0.5093, 0.6104, 0.8639], ["O", 0.6013, 0.187, 0.7059], ["Nb", 0.437, 0.9975, 0.8937], ["O", 0.4823, 0.1843, 0.9069], ["O", 0.3392, 0.0128, 0.7282], ["O", 0.4873, 0.5333, 0.6104], ["O", 0.1686, 0.3633, 0.9613], ["Al", 0.0472, 0.7984, 0.637], ["O", 0.5824, 0.9303, 0.8193], ["O", 0.2936, 0.8611, 0.8726], ["O", 0.556, 0.9262, 0.7243], ["Nb", 0.9427, 0.4941, 0.895], ["Nb", 0.7042, 0.0503, 0.9365], ["O", 0.5005, 0.9826, 0.6113], ["Al", 0.0129, 0.3559, 0.951], ["O", 0.5295, 0.111, 0.8566], ["O", 0.8692, 0.1937, 0.9631], ["O", 0.9453, 0.4773, 0.615], ["O", 0.9772, 0.7254, 0.8204], ["Nb", 0.582, 0.2057, 0.67], ["O", 0.4618, 0.9872, 0.7767], ["O", 0.8541, 0.0275, 0.9187], ["Nb", 0.7812, 0.627, 0.819], ["O", 0.9981, 0.9926, 0.6085], ["Nb", 0.6795, 0.6733, 0.8891], ["O", 0.3039, 0.3579, 0.7124], ["O", 0.0431, 0.3363, 0.8114], ["O", 0.6368, 0.8305, 0.6128], ["O", 0.4705, 0.4811, 0.9619], ["O", 0.8519, 0.9693, 0.6565], ["Al", 0.6062, 0.8052, 0.8005], ["O", 0.8488, 0.6728, 0.9634], ["O", 0.3546, 0.5085, 0.6607], ["O", 0.3926, 0.0339, 0.6558], ["Al", 0.3656, 0.4502, 0.7417], ["O", 0.8362, 0.777, 0.9148], ["Al", 0.8045, 0.7995, 0.671], ["O", 0.2768, 0.9189, 0.8224], ["O", 0.0963, 0.2732, 0.6106], ["O", 0.0339, 0.3974, 0.9159], ["O", 0.1603, 0.5981, 0.816], ["O", 0.4545, 0.3198, 0.8629], ["Nb", 0.6295, 0.8072, 0.7312], ["O", 0.8342, 0.4812, 0.9273], ["O", 0.7329, 0.3762, 0.8816], ["O", 0.1247, 0.7972, 0.9634], ["Nb", 0.3334, 0.8316, 0.636], ["O", 0.8151, 0.4116, 0.829], ["O", 0.1709, 0.2137, 0.6582], ["Nb", 0.4871, 0.6463, 0.6383], ["O", 0.7632, 0.8184, 0.7062], ["O", 0.3454, 0.648, 0.9599], ["Al", 0.9747, 0.6283, 0.9476], ["O", 0.1966, 0.4536, 0.8588], ["O", 0.331, 0.408, 0.8229], ["Al", 0.1001, 0.3439, 0.8871], ["O", 0.7243, 0.2101, 0.9224], ["O", 0.4334, 0.6651, 0.7992], ["O", 0.549, 0.2105, 0.8105], ["O", 0.7105, 0.8561, 0.9617], ["O", 0.0436, 0.1669, 0.8784], ["O", 0.5274, 0.6647, 0.9161], ["Nb", 0.3648, 0.4354, 0.8612], ["O", 0.6619, 0.112, 0.6554], ["O", 0.1657, 0.7432, 0.6538], ["O", 0.243, 0.4535, 0.7653]]}, "definitions": "The barrier for holes is the channel's valence edge less the insulator's, and that for electrons is the insulator's conduction edge less the channel's. By our own rule, the glass's valence edge passes over one filled level for every 20 anions, which in oxides usually puts it 0.2 to 0.7 eV under the highest, and with nitrogen can put it further. Its conduction edge passes over up to as many empty levels that are spread over fewer than ten atoms.", "run_times": ["r²SCAN and HSE06 on the channel's crystal (4 atoms): 11 s on 16 vCPUs (Intel Xeon).", "melt, quench and vibrations of the glass with PET-MAD, 6 runs (96 atoms): 1,932 to 2,363 s each on 4 vCPUs (AMD EPYC).", "r²SCAN relaxation of the glass in the DFT code, 6 runs (96 atoms): 235 to 810 s each on 16 vCPUs (AMD EPYC, Intel Xeon).", "levels of the glass in the DFT code, once with HSE06 and twice with dielectric-dependent PBE0, 6 runs (96 atoms): 204 to 432 s each on 16 vCPUs (AMD EPYC, Intel Xeon).", "melt and quench of the insulator on the channel with PET-MAD, 10 runs (286 atoms): 745 to 2,671 s each on 16 vCPUs (AMD EPYC, Intel Xeon).", "r²SCAN relaxation of the stack in the DFT code, 10 runs (376 atoms): 476 to 778 s each on 16 vCPUs (AMD EPYC, Intel Xeon)."]}